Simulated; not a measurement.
{"material": "amorphous Si₈₈Ca₁₂ oxynitride with 59% N", "family": "silicate glasses and oxynitrides", "design": {"base": "Si", "second": "Ca", "second_percent": 12, "third": null, "third_percent": 0, "fourth": null, "fourth_percent": 0, "nitrogen": 59}, "nominal_atomic_percent": {"Ca": 4.89, "N": 34.94, "O": 24.28, "Si": 35.89}, "method": "One cell of this glass, which learned potentials quenched from the melt and DFT then relaxed. One cell's values scatter about the glass's. Springs kept the hot anions from pairing. So fast a quench leaves more disorder than a real glass has, and the composition may really crystallise or unmix. VASP then calculated the cells in r²SCAN+rVV10 at one k-point, without spin. A cell counts as relaxed if no force is over 0.15 eV/Å. A learned potential proposes how the ions follow a strain or a field, and directions in which it slides are pinned. That can leave one cell's modulus a fifth too high. The moduli are Voigt's averages, an upper bound. Neighbours are counted within 1.32 times the cation's usual distance to its three nearest anions, and their means are over the cations. The mean bond length averages each kind of bond's median. The formation energy is from the elements' crystals and molecules, whose runs had their own cutoff and k-meshes, with no correction. The electrons' responses are plain r²SCAN's. The spectrum is of independent electrons on a finer mesh, with the empty bands raised by HSE06's shift. Tauc's line is fitted where α is 30,000 to 200,000 per cm, and no gap is given where it ends well below the cells' lowest transitions. The index is at 633 nm, from ε∞ in a finite field, with that spectrum's dispersion.", "check_against_measurements": {"summary": "Against measurements on dense films and bulk glasses of oxides and oxynitrides, this method's mean error, and its root-mean-square error in a change, were: density 1% low and 5% (45 cases); Young's modulus 18% low and 21% (29 cases); index 1% high and 3% (34 cases); dielectric constant κ 3% low and 37% (76 cases); Tauc gap 13% low and 23% (31 cases, and 1 with no value). Over amorphous materials of all sorts, they were 1% high and 2% for 50 bond lengths, and 1% high and 13% for 53 coordination numbers. No formation energy or thermal conductivity was compared.", "properties": {"density": {"bar": "met", "least_change_taken_as_resolved": "12%"}, "Young's modulus": {"bar": "missed, with an error in a change of 21% (23% among films), against a bar of 11% and 64% for predicting no change", "least_change_taken_as_resolved": "26%"}, "refractive index": {"bar": "missed, with an error in a change of 4.1% among films, against a bar of 3.5% and 19% for predicting no change", "least_change_taken_as_resolved": "7%"}, "dielectric constant κ": {"bar": "missed, with an error in a change of 37% (45% among films), against a bar of 15% and 90% for predicting no change", "least_change_taken_as_resolved": "45%"}, "Tauc gap": {"bar": "missed, with an error in a change of 23%, against a bar of 9% and 39% for predicting no change", "least_change_taken_as_resolved": "26%"}, "mean bond length": {"bar": "missed, with an error in a change of 2.7% among films, against a bar of 2% and 22% for predicting no change", "least_change_taken_as_resolved": "4%"}, "mean coordination number": {"bar": "missed, with an error in a change of 13% (15% among films), against a bar of 10% and 69% for predicting no change", "least_change_taken_as_resolved": "17%"}}}, "atoms_in_the_cell": {"Ca": 5, "N": 36, "O": 25, "Si": 37}, "density_g_per_cm3": 2.805, "youngs_modulus_gpa": 144.773, "mean_coordination": 4.19, "mean_bond_length_angstrom": 1.827, "formation_energy_ev_per_atom": -1.793, "static_dielectric_constant": 7.561, "refractive_index": 1.835, "tauc_gap_ev": 4.639, "bulk_modulus_gpa": 104.397, "shear_modulus_gpa": 57.048, "electronic_dielectric_constant": 3.287, "hse06_gap_between_levels_at_gamma_ev": 4.428, "failures": [], "structure_from_the_learned_potential": {"cubic_cell_side_angstrom": 10.843, "positions_angstrom": {"Ca": [[10.04, 3.56, 2.0], [3.491, 1.175, 9.238], [4.313, 7.5, 2.329], [4.038, 8.193, 9.28], [6.519, 10.408, 3.382]], "N": [[3.441, 6.341, 7.787], [10.709, 1.212, 1.617], [2.655, 5.971, 1.964], [10.335, 0.799, 9.695], [10.31, 8.902, 9.418], [5.398, 2.096, 8.322], [0.844, 3.323, 5.957], [9.946, 10.712, 3.477], [2.609, 4.826, 10.244], [7.103, 5.985, 7.31], [2.97, 4.916, 5.379], [8.638, 10.277, 0.375], [10.064, 8.106, 1.051], [1.942, 7.637, 10.567], [3.733, 2.235, 5.985], [7.891, 7.493, 9.89], [8.382, 8.752, 3.686], [6.183, 8.59, 6.794], [7.964, 4.24, 2.896], [3.542, 3.464, 3.256], [1.543, 2.035, 10.215], [10.715, 4.283, 10.771], [0.796, 5.539, 8.457], [5.86, 2.924, 1.619], [9.212, 5.242, 8.263], [9.431, 7.493, 7.4], [4.035, 9.756, 2.312], [7.932, 0.592, 8.345], [9.034, 4.316, 5.523], [9.318, 9.946, 6.346], [6.535, 0.497, 5.969], [5.02, 6.58, 5.295], [0.495, 6.214, 5.857], [2.0, 0.47, 3.741], [7.616, 1.963, 10.373], [1.562, 1.153, 7.594]], "O": [[9.143, 1.701, 6.102], [7.995, 1.251, 2.156], [9.514, 6.328, 3.276], [4.418, 10.737, 7.234], [5.312, 7.362, 0.199], [7.277, 6.136, 4.726], [4.719, 1.175, 3.471], [5.559, 3.95, 4.97], [3.708, 1.422, 1.102], [10.524, 2.323, 3.936], [0.997, 4.709, 3.633], [5.97, 0.269, 1.074], [7.634, 3.228, 7.757], [0.866, 8.667, 7.077], [2.63, 3.61, 7.957], [7.555, 7.429, 1.647], [4.074, 10.175, 10.325], [4.529, 9.89, 4.806], [6.879, 5.215, 0.464], [10.473, 3.047, 8.347], [1.238, 10.141, 0.313], [0.188, 8.6, 4.583], [2.661, 7.648, 5.396], [5.592, 5.475, 2.754], [1.659, 3.43, 1.59]], "Si": [[8.981, 7.707, 2.477], [2.486, 5.15, 8.511], [1.083, 7.844, 5.667], [10.558, 6.196, 7.368], [1.448, 3.627, 10.84], [6.652, 4.44, 1.897], [0.628, 8.645, 10.8], [6.823, 6.853, 0.295], [6.844, 1.648, 1.007], [0.526, 1.746, 8.738], [1.269, 4.812, 5.24], [10.088, 2.823, 5.444], [3.509, 6.389, 6.114], [6.996, 2.058, 8.721], [3.948, 3.546, 4.928], [4.345, 10.688, 0.961], [5.811, 5.422, 4.357], [10.192, 8.994, 7.642], [8.137, 4.55, 7.056], [2.289, 6.19, 0.38], [2.152, 2.495, 6.808], [5.075, 1.415, 6.835], [0.607, 0.793, 0.162], [8.25, 6.755, 8.385], [9.621, 9.467, 4.606], [8.229, 0.436, 6.664], [5.431, 9.94, 6.205], [3.556, 10.732, 3.644], [9.054, 8.674, 10.593], [4.394, 2.309, 2.321], [10.473, 4.46, 9.158], [8.685, 0.623, 9.888], [8.569, 5.241, 4.073], [2.304, 4.49, 2.647], [9.285, 0.22, 1.909], [6.364, 7.081, 6.231], [0.48, 0.917, 3.322]]}}, "structure_relaxed_by_dft": {"cubic_cell_side_angstrom": 10.826, "positions_angstrom": {"Ca": [[10.049, 3.58, 2.0], [3.47, 1.142, 9.21], [4.294, 7.506, 2.347], [4.073, 8.188, 9.253], [6.497, 10.395, 3.366]], "N": [[3.452, 6.338, 7.767], [10.697, 1.214, 1.615], [2.646, 5.967, 1.965], [10.319, 0.784, 9.685], [10.299, 8.883, 9.408], [5.38, 2.081, 8.326], [0.836, 3.323, 5.95], [9.931, 10.695, 3.472], [2.621, 4.819, 10.226], [7.086, 5.974, 7.296], [2.971, 4.912, 5.365], [8.625, 10.262, 0.383], [10.055, 8.082, 1.047], [1.965, 7.63, 10.541], [3.734, 2.233, 5.98], [7.868, 7.493, 9.874], [8.362, 8.732, 3.684], [6.165, 8.575, 6.81], [7.948, 4.243, 2.889], [3.544, 3.462, 3.253], [1.542, 2.023, 10.192], [10.723, 4.267, 10.755], [0.798, 5.515, 8.43], [5.842, 2.924, 1.613], [9.181, 5.227, 8.275], [9.415, 7.477, 7.397], [4.027, 9.749, 2.31], [7.924, 0.602, 8.335], [9.018, 4.314, 5.52], [9.305, 9.931, 6.339], [6.515, 0.497, 5.977], [5.013, 6.591, 5.268], [0.499, 6.213, 5.844], [1.998, 0.483, 3.757], [7.611, 1.971, 10.365], [1.555, 1.149, 7.577]], "O": [[9.126, 1.692, 6.08], [7.97, 1.245, 2.164], [9.511, 6.32, 3.278], [4.393, 10.717, 7.228], [5.291, 7.349, 0.211], [7.272, 6.139, 4.715], [4.714, 1.17, 3.473], [5.56, 3.961, 4.97], [3.694, 1.414, 1.098], [10.507, 2.328, 3.924], [0.99, 4.698, 3.622], [5.958, 0.264, 1.062], [7.603, 3.213, 7.727], [0.868, 8.646, 7.07], [2.633, 3.605, 7.942], [7.544, 7.42, 1.645], [4.063, 10.149, 10.302], [4.519, 9.862, 4.802], [6.878, 5.204, 0.446], [10.44, 3.033, 8.34], [1.242, 10.116, 0.321], [0.186, 8.6, 4.572], [2.657, 7.641, 5.365], [5.577, 5.475, 2.73], [1.672, 3.416, 1.588]], "Si": [[8.973, 7.693, 2.472], [2.494, 5.146, 8.494], [1.081, 7.839, 5.65], [10.543, 6.186, 7.353], [1.473, 3.613, 10.819], [6.638, 4.435, 1.884], [0.637, 8.617, 10.784], [6.81, 6.845, 0.297], [6.828, 1.651, 1.008], [0.517, 1.732, 8.724], [1.269, 4.808, 5.232], [10.07, 2.822, 5.436], [3.506, 6.39, 6.093], [6.979, 2.057, 8.717], [3.951, 3.541, 4.925], [4.334, 10.666, 0.954], [5.804, 5.43, 4.336], [10.177, 8.978, 7.632], [8.118, 4.542, 7.051], [2.293, 6.18, 0.38], [2.146, 2.49, 6.792], [5.069, 1.415, 6.829], [0.613, 0.785, 0.166], [8.229, 6.741, 8.374], [9.597, 9.456, 4.6], [8.212, 0.433, 6.654], [5.416, 9.923, 6.202], [3.548, 10.711, 3.647], [9.037, 8.662, 10.583], [4.384, 2.302, 2.319], [10.457, 4.451, 9.146], [8.669, 0.621, 9.876], [8.558, 5.236, 4.071], [2.306, 4.484, 2.647], [9.268, 0.223, 1.909], [6.352, 7.073, 6.218], [0.478, 0.919, 3.317]]}}, "run_times": ["melt and quench on the learned potential PET-MAD-S 1.6 (with VASP's single points, to correct its pressure), 6 runs (98 to 103 atoms): 3,725 to 4,752 s each on 4 vCPUs (Intel Xeon).", "r²SCAN+rVV10 relaxation in VASP, 6 runs (98 to 103 atoms): 321 to 1,601 s each on 16 vCPUs (AMD EPYC, Intel Xeon).", "r²SCAN response to a field in VASP, 4 runs (98 to 103 atoms): 726 to 1,509 s each on 16 vCPUs (AMD EPYC, Intel Xeon).", "r²SCAN+rVV10 force constants in VASP, 4 runs (98 to 103 atoms): 583 to 774 s each on 16 vCPUs (AMD EPYC, Intel Xeon).", "r²SCAN+rVV10 elastic constants in VASP, 6 runs (98 to 103 atoms): 575 to 914 s each on 16 vCPUs (AMD EPYC, Intel Xeon).", "HSE06 levels in VASP, 4 runs (98 to 103 atoms): 116 to 191 s each on 16 vCPUs (AMD EPYC).", "r²SCAN optical spectrum in VASP, 4 runs (98 to 103 atoms): 421 to 649 s each on 16 vCPUs (AMD EPYC, Intel Xeon)."]}